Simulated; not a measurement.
{"film": "amorphous InGaZnO₄ (cooled at 3 K/ps)", "defect": "one H in an oxygen vacancy", "method": "Plane-wave PAW DFT in our DFT code, at the one k-point (¼, ¼, ¼) and at the film's own fixed lattice. r²SCAN found the structures, with the middle of a smooth cutoff at 330 eV in the searches and then at 540 eV. HSE06, DD-PBE0 and HISS are single points at those structures, at 510 eV. DD-PBE0 has 1/ε∞ = 0.275 of exact exchange, by the film's calculated ε∞, and HISS is a double range-separated hybrid. An even number of electrons was relaxed without spin, and then tested for a lower magnetic state in r²SCAN, but in the hybrids only at saddles with a narrow gap. \"HSE06, relaxed\" is no single point, but has each structure converged again in HSE06. At each charge DFT relaxed starting structures about the site, and for a full shell that stayed there a learned potential proposed more. The lowest form at the site was taken, which needn't be the lowest in the cell. Where hops were searched, it then settled, step by step, into any lower minimum that it reaches with its electrons kept, either over less than 0.2 eV or, if that minimum is no hop away, by a way no higher than its lowest hop. Values are for the settled form unless they say otherwise. Only forms with the H on metal were searched, and a hydroxyl beside trapped electrons may lie lower. Further electrons count as the defect's if a metal within 4.2 Å of the H has a good share of them, so their trap may be a new bond beside it. Some starts at −1 moved metals or an O by 1 to 3 Å to make room for one, and how fast such a form arises is unknown. The learned potential followed up only the first round of those starts, and only where that gave a new or lower form. A formation energy has the Fermi level at the conduction edge, counts O from ½O₂ and H from ½H₂ at rest, and has Kumagai and Oba's correction for a charge's images. A level (q/q′) is the Fermi level at which those charges tie. Levels are counted from the same method's conduction edge in the perfect cell, with its atoms at rest, so a negative one is in the gap and a positive one in the band. A hop moves an O or H by over 1.5 Å to another site, or changes what an H is bonded to. It keeps any trapped electrons at every minimum and saddle on its way, and in r²SCAN has a barrier back of at least 0.15 eV. Its barrier is r²SCAN's highest saddle over the start, with no zero-point energy or correction for images. Where it has several, those within 0.1 eV of that one were tested too, and some lower ones, as where its prefactor is large. Its rate adds the waiting time over any of them that lengthens the wait by a quarter or more in some method. An untested one may still be the slowest. A rate is along that one way, and counts no time in any minimum but the start. A hop's end may fall further. A single hop may be undone, so these aren't the activation energies of diffusion. Rates are from harmonic transition-state theory with quantum modes and no thermal expansion, times Skodje and Truhlar's tunnelling factor for a parabolic barrier. A prefactor is one saddle's rate divided by exp(−barrier/kT), so it includes the zero-point energy, which the barrier leaves out. Every method's rate has r²SCAN's prefactor, in which any other mode within 15 cm⁻¹ of zero counts as 15. A site that has no such form, as one that traps nothing, has no value. A hop is a site's lowest of its sort in r²SCAN, even where the defect would sooner ionise. A site has no value where none of that sort was converged, and may have none where its search suggests a lower one, so those that have one needn't be typical. Nor has it one in a method in which the hop is shallow, with a filled level at its start or a counted saddle over the conduction edge or within 0.3 eV of it. Two sites of a cell that give the same values, as where they lead to one form, count once. Each quantity is over the sites that have it in all the methods shown, and a method that lacks over a fifth of its sites isn't shown. Sites are grouped by the metals about the vacant site, the hydroxyl's O or the hydride, and for a level about the O that was taken out.", "film's_making": "The film is modelled by 8 cubic, periodic and stoichiometric cells of 168 atoms, with no surface and no hydrogen of their own. A learned potential cooled each from a melt, at 3 K/ps from 1,900 to 700 K, at no pressure. r²SCAN relaxed the cells to zero pressure, though a cube keeps a shear stress of about 1 GPa, and aged them: it put a vacancy (neutral, and +2) or a proton at each O, or a hydride beside each metal atom, relaxed, undid that and relaxed again, and kept any form that was over 0.04 eV lower with no O–O or metal–metal bond. A wider search can still find lower ones. A sputtered or ALD film isn't made so, and its structure may differ.", "known_errors": {"levels": "At 34 sites r²SCAN's search was repeated with twice the effort and another seed. Of their 60 forms, 49 kept their energy within 0.05 eV. Seven came out lower, by up to 0.4 eV (about 30% of r²SCAN's gap), and four higher, by up to 0.75. Forms in five compositions were relaxed again in cells eight times as large, in r²SCAN at the lower cutoff and with no new search. Some bare vacancies then gave their electrons to the band, and fell by 0.4 to 1.5 eV (30% of r²SCAN's gap or more), so the small cell can hold forms that a film wouldn't. They were all three neutral ones whose filled level lay within 0.3 eV of the conduction edge, three of 13 from there to 0.7, and seven of nine at +1 within 0.6, but none of 13 deeper forms. With electrons kept at the defect, 39 levels moved by 0.05 eV (root mean square; 4% of that gap), and 81 formation energies by 0.06, but 20 others, in which more than five atoms move over 0.5 Å, by 0.18 (15%). At the same structures, 16 r²SCAN levels differed in VASP by 0.04 eV, and 40 formation energies by 0.07 (root mean squares; 3 and 5% of the gap). From each method's conduction edge, 29 levels lay on average 0.57 eV higher in r²SCAN than in the RPA with G₀W₀'s edge, and 0.40 higher in HSE06 (19 and 14% of G₀W₀'s gap). DD-PBE0's and HISS's differed from the RPA's by 2 and 5% of it (root mean squares), though their gaps are 17% wider. Those tests were made before starts that rearrange the film were added at −1. With about twice the starts, that form's energy then stayed within 0.05 eV at 11 of 16 sites, fell at two, by up to 0.7 eV (about half of r²SCAN's gap), and rose at three, by up to 0.5. In cells eight times as large, 20 forms with two electrons trapped beside one H were relaxed again too. Five of the nine whose filled level lay over r²SCAN's conduction edge or within 0.3 eV of it gave them to the band, but none of 11 deeper ones. With their electrons kept, their levels moved by 0.05 eV (root mean square; 3% of r²SCAN's gap). ", "hops": "At 34 sites r²SCAN's search was repeated with twice the effort and another seed. Of their 50 lowest barriers, 37 stayed within 0.05 eV. The rest moved by a median of 24%, and three several-fold, mostly as the defect began in another form. At the full cutoff and with opposite finite differences, 12 hops' r²SCAN prefactors moved by 0.08 of a decade (root mean square; 20%), but the harmonic approximation itself wasn't tested. Converged again in cells eight times as large, in r²SCAN at the lower cutoff, 61 barriers moved by 0.10 eV (root mean square; 12% of their mean), and most where the defect rearranges the film widely. Nine more had saddles whose filled level lay over r²SCAN's conduction edge or within 0.3 eV of it, and at least four of those ionised. Even with their electrons kept at the defect, the nine fell by 25% on average (17% in HSE06 at those structures), and two by over 75%. At the same structures, 31 r²SCAN barriers differed in VASP by 0.05 eV (root mean square; 6%). Against the RPA at the same structures, 36 barriers of defects with H were on average 12% lower in r²SCAN, and 7 to 8% in HSE06 and DD-PBE0, while HISS's scattered by 12%. For 24 of bare vacancies, the root mean square difference was 5% in HSE06 and DD-PBE0, 10% in r²SCAN and 14% in HISS."}, "lab_check": {"levels": "We found no measured thermodynamic level or formation energy of this defect in an amorphous film, so those and their trends with composition are unchecked. In crystalline ZnO, r²SCAN makes H on an O site a shallow donor, as is observed. Five of hydrogen's harmonic wavenumbers in crystalline ZnO and In₂O₃ were 5.3% from measured ones in r²SCAN (root mean square, with the stretches' anharmonicity taken out), which just misses our bar of 5%. This defect's two were 8% low and 5% high. HSE06's gap of amorphous InGaZnO₄ is 21% under measured ones, and DD-PBE0's and HISS's are 8 to 9% over.", "hops": "We found no measured barrier or rate that is known to be this defect's, so these values are unchecked. Models of films' anneals and transistors' drift that were built on like calculations have missed their tests against measurements."}, "density_g/cm³": 5.88, "sites": "24 in 8 cells, each chosen at random, apart from its cell's others", "of_which_are_in_a_lower_form_of_their_cell,_to_which_the_defect_led,_and_needn't_be_typical": 1, "mean_gap_eV": {"r²SCAN": 1.48, "HSE06": 2.6, "DD-PBE0": 3.54, "HISS": 3.52, "HSE06, relaxed": 2.66}, "sites_that_trap_no_further_electrons_in_r²SCAN,_which_alone_searched_them": 0, "other_sites_by_their_stable_charge_at_the_conduction_edge,_before_any_hop": {"r²SCAN": {"+1": 24}, "HSE06": {"+1": 24}, "DD-PBE0": {"+1": 21, "−1": 3}, "HISS": {"+1": 22, "−1": 2}, "HSE06, relaxed": {"+1": 23}}, "sites_whose_lowest_way_out_found_in_r²SCAN_is_to_ionise,_by_charge": {"+1": 2}, "the level (+1/−1) from the conduction edge, in eV": {"sites": 23, "mean": {"r²SCAN": 0.89, "HSE06": 0.69, "DD-PBE0": 0.3, "HISS": 0.39, "HSE06, relaxed": 0.66}, "standard_deviation": {"r²SCAN": 0.24, "HSE06": 0.27, "DD-PBE0": 0.28, "HISS": 0.31, "HSE06, relaxed": 0.27}, "least": {"r²SCAN": 0.5, "HSE06": 0.27, "DD-PBE0": -0.14, "HISS": -0.14, "HSE06, relaxed": 0.23}, "most": {"r²SCAN": 1.47, "HSE06": 1.29, "DD-PBE0": 0.91, "HISS": 0.96, "HSE06, relaxed": 1.26}, "note": "At 8 of those 23 sites it rests on a form that is shallow in r²SCAN, with a filled level over the conduction edge or within 0.3 eV of it, and half or more of such forms ionised in a larger cell."}, "the level (+1/−1) from the conduction edge once each charge has made the most downhill of its lowest few hops, if any, in eV": {"sites": 23, "mean": {"r²SCAN": 0.97, "HSE06": 0.8, "DD-PBE0": 0.41, "HISS": 0.48, "HSE06, relaxed": 0.77}, "standard_deviation": {"r²SCAN": 0.21, "HSE06": 0.22, "DD-PBE0": 0.22, "HISS": 0.25, "HSE06, relaxed": 0.22}, "least": {"r²SCAN": 0.55, "HSE06": 0.4, "DD-PBE0": 0.01, "HISS": 0.11, "HSE06, relaxed": 0.36}, "most": {"r²SCAN": 1.47, "HSE06": 1.29, "DD-PBE0": 0.91, "HISS": 0.96, "HSE06, relaxed": 1.26}, "note": "At 8 of those 23 sites it rests on a form that is shallow in r²SCAN, with a filled level over the conduction edge or within 0.3 eV of it, and half or more of such forms ionised in a larger cell."}, "the formation energy at charge +1, in eV": {"sites": 24, "mean": {"r²SCAN": 3.08, "HSE06": 3.13, "DD-PBE0": 3.55, "HISS": 3.75, "HSE06, relaxed": 3.16}, "standard_deviation": {"r²SCAN": 0.42, "HSE06": 0.43, "DD-PBE0": 0.43, "HISS": 0.44, "HSE06, relaxed": 0.43}, "least": {"r²SCAN": 1.96, "HSE06": 2.0, "DD-PBE0": 2.41, "HISS": 2.63, "HSE06, relaxed": 2.03}, "most": {"r²SCAN": 3.84, "HSE06": 3.87, "DD-PBE0": 4.29, "HISS": 4.51, "HSE06, relaxed": 3.9}, "HSE06's_mean_by_the_metals": {"InGaZn": "3.23 at 3 sites", "InGaZn2": "3.24 at 3 sites"}}, "the formation energy at charge −1, in eV": {"sites": 23, "mean": {"r²SCAN": 4.86, "HSE06": 4.52, "DD-PBE0": 4.17, "HISS": 4.56, "HSE06, relaxed": 4.48}, "standard_deviation": {"r²SCAN": 0.44, "HSE06": 0.48, "DD-PBE0": 0.49, "HISS": 0.56, "HSE06, relaxed": 0.48}, "least": {"r²SCAN": 3.82, "HSE06": 3.29, "DD-PBE0": 2.9, "HISS": 3.1, "HSE06, relaxed": 3.27}, "most": {"r²SCAN": 5.6, "HSE06": 5.33, "DD-PBE0": 5.01, "HISS": 5.55, "HSE06, relaxed": 5.29}, "note": "At 8 of those 23 sites it rests on a form that is shallow in r²SCAN, with a filled level over the conduction edge or within 0.3 eV of it, and half or more of such forms ionised in a larger cell."}, "the trapped electrons' Kohn–Sham level, where it's the highest filled one, at charge −1, from the conduction edge, in eV": {"sites": 23, "mean": {"r²SCAN": -0.43, "HSE06": -1.07, "DD-PBE0": -1.92, "HISS": -1.63, "HSE06, relaxed": -1.12}, "standard_deviation": {"r²SCAN": 0.33, "HSE06": 0.4, "DD-PBE0": 0.42, "HISS": 0.48, "HSE06, relaxed": 0.37}, "least": {"r²SCAN": -0.98, "HSE06": -1.75, "DD-PBE0": -2.64, "HISS": -2.45, "HSE06, relaxed": -1.74}, "most": {"r²SCAN": 0.13, "HSE06": -0.33, "DD-PBE0": -1.13, "HISS": -0.73, "HSE06, relaxed": -0.47}, "note": "It leaves out any site whose level is buried in the valence band in one of these methods, and so may be too shallow. At 8 of those 23 sites it rests on a form that is shallow in r²SCAN, with a filled level over the conduction edge or within 0.3 eV of it, and half or more of such forms ionised in a larger cell."}, "the energy of filling the same site's vacancy from H₂, from charge 0 to +1, for each H and with electrons at the conduction edge, in eV": {"sites": 24, "mean": {"r²SCAN": -0.58, "HSE06": -0.35, "DD-PBE0": 0.02, "HISS": -0.16, "HSE06, relaxed": -0.31}, "standard_deviation": {"r²SCAN": 0.36, "HSE06": 0.38, "DD-PBE0": 0.39, "HISS": 0.41, "HSE06, relaxed": 0.38}, "least": {"r²SCAN": -1.13, "HSE06": -0.86, "DD-PBE0": -0.5, "HISS": -0.69, "HSE06, relaxed": -0.82}, "most": {"r²SCAN": 0.01, "HSE06": 0.24, "DD-PBE0": 0.61, "HISS": 0.5, "HSE06, relaxed": 0.28}, "HSE06's_mean_by_the_metals": {"InGaZn": "-0.30 at 3 sites", "InGaZn2": "-0.54 at 3 sites"}}, "the energy of filling the same site's vacancy from H₂, from charge +2 to +1, for each H and with electrons at the conduction edge, in eV": {"sites": 21, "mean": {"r²SCAN": -0.49, "HSE06": -0.68, "DD-PBE0": -1.1, "HISS": -1.15, "HSE06, relaxed": -0.7}, "standard_deviation": {"r²SCAN": 0.6, "HSE06": 0.62, "DD-PBE0": 0.63, "HISS": 0.69, "HSE06, relaxed": 0.62}, "least": {"r²SCAN": -1.89, "HSE06": -2.2, "DD-PBE0": -2.66, "HISS": -2.91, "HSE06, relaxed": -2.22}, "most": {"r²SCAN": 0.94, "HSE06": 0.78, "DD-PBE0": 0.37, "HISS": 0.46, "HSE06, relaxed": 0.71}, "HSE06's_mean_by_the_metals": {"InGaZn": "-1.10 at 3 sites", "InGaZn2": "-0.40 at 3 sites"}}, "the barrier of the lowest hop found at charge +1 (H moves among the metals), in eV": {"sites": 16, "mean": {"r²SCAN": 1.67, "HSE06": 1.72, "DD-PBE0": 1.74, "HISS": 1.84, "HSE06, relaxed": 1.73}, "standard_deviation": {"r²SCAN": 0.73, "HSE06": 0.73, "DD-PBE0": 0.74, "HISS": 0.77, "HSE06, relaxed": 0.73}, "least": {"r²SCAN": 0.3, "HSE06": 0.29, "DD-PBE0": 0.3, "HISS": 0.3, "HSE06, relaxed": 0.3}, "most": {"r²SCAN": 3.05, "HSE06": 3.05, "DD-PBE0": 3.07, "HISS": 3.21, "HSE06, relaxed": 3.07}, "note": "In r²SCAN the defect would probably ionise first at 2 of them."}, "log10 of the rate per second of the lowest hop found at charge +1 (H moves among the metals), at 100 °C": {"sites": 16, "mean": {"r²SCAN": -9.0, "HSE06": -9.7, "DD-PBE0": -9.9, "HISS": -11.2, "HSE06, relaxed": -9.7}, "standard_deviation": {"r²SCAN": 9.5, "HSE06": 9.5, "DD-PBE0": 9.6, "HISS": 10.0, "HSE06, relaxed": 9.5}}, "log10 of the rate per second of the lowest hop found at charge +1 (H moves among the metals), at 250 °C": {"sites": 16, "mean": {"r²SCAN": -2.5, "HSE06": -3.0, "DD-PBE0": -3.2, "HISS": -4.1, "HSE06, relaxed": -3.0}, "standard_deviation": {"r²SCAN": 6.7, "HSE06": 6.7, "DD-PBE0": 6.7, "HISS": 7.0, "HSE06, relaxed": 6.7}}, "log10 of the rate per second of the lowest hop found at charge +1 (H moves among the metals), at 400 °C": {"sites": 16, "mean": {"r²SCAN": 1.0, "HSE06": 0.7, "DD-PBE0": 0.5, "HISS": -0.2, "HSE06, relaxed": 0.7}, "standard_deviation": {"r²SCAN": 5.1, "HSE06": 5.1, "DD-PBE0": 5.2, "HISS": 5.4, "HSE06, relaxed": 5.1}}, "the barrier of the lowest hop found at charge +1 (from H on metal to a hydroxyl), in eV": {"sites": 24, "mean": {"r²SCAN": 1.29, "HSE06": 1.35, "DD-PBE0": 1.39, "HISS": 1.57, "HSE06, relaxed": 1.35}, "standard_deviation": {"r²SCAN": 0.26, "HSE06": 0.28, "DD-PBE0": 0.28, "HISS": 0.3, "HSE06, relaxed": 0.28}, "least": {"r²SCAN": 0.8, "HSE06": 0.78, "DD-PBE0": 0.79, "HISS": 0.84, "HSE06, relaxed": 0.78}, "most": {"r²SCAN": 2.11, "HSE06": 2.15, "DD-PBE0": 2.17, "HISS": 2.21, "HSE06, relaxed": 2.15}, "HSE06's_mean_by_the_metals": {"InGaZn": "1.19 at 3 sites", "InGaZn2": "1.49 at 3 sites"}, "note": "In r²SCAN the defect would probably ionise first at 2 of them."}, "log10 of the rate per second of the lowest hop found at charge +1 (from H on metal to a hydroxyl), at 100 °C": {"sites": 24, "mean": {"r²SCAN": -2.6, "HSE06": -3.5, "DD-PBE0": -4.0, "HISS": -6.5, "HSE06, relaxed": -3.5}, "standard_deviation": {"r²SCAN": 3.8, "HSE06": 4.0, "DD-PBE0": 4.0, "HISS": 4.0, "HSE06, relaxed": 4.0}}, "log10 of the rate per second of the lowest hop found at charge +1 (from H on metal to a hydroxyl), at 250 °C": {"sites": 24, "mean": {"r²SCAN": 2.0, "HSE06": 1.3, "DD-PBE0": 0.9, "HISS": -0.8, "HSE06, relaxed": 1.4}, "standard_deviation": {"r²SCAN": 2.8, "HSE06": 2.9, "DD-PBE0": 2.9, "HISS": 2.9, "HSE06, relaxed": 2.9}}, "log10 of the rate per second of the lowest hop found at charge +1 (from H on metal to a hydroxyl), at 400 °C": {"sites": 24, "mean": {"r²SCAN": 4.6, "HSE06": 4.1, "DD-PBE0": 3.8, "HISS": 2.4, "HSE06, relaxed": 4.1}, "standard_deviation": {"r²SCAN": 2.3, "HSE06": 2.3, "DD-PBE0": 2.3, "HISS": 2.3, "HSE06, relaxed": 2.3}}}